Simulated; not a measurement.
{"formula": "C36H26Cl2N2O8", "space_group": "P-1", "property": "Bader charges", "method": {"name": "r²SCAN+rVV10, with Bader's analysis of the density", "program": "our DFT code", "known_error": "In our tests on over 100 crystals, our DFT code's and VASP's mean charges of an element differed by 0.01 e in the median, and by about 0.3 e at most, in perchlorates, where our DFT code's match a calculation with all the electrons."}, "notes": ["Sites are numbered by element in the order of the structure's list, and are given only where an element's atoms differ by 0.05 e or more.", "A Bader charge is not an oxidation state: in a salt it's usually smaller, and in an alloy it also counts how the atoms share the space.", "Our own script averages the atoms' charges, and gives any maximum of the density on a bond between two like atoms of a non-metal or metalloid to those atoms.", "The remaining notes are on the crystal's structure and ground state.", "In a crystal of molecules, the gap in r²SCAN+rVV10 was typically 35 to 45% narrower than by G₀W₀ in our tests."], "values": {"mean_charges_e": {"C": 0.24, "H": 0.18, "O": -1.25, "N": -1.38, "Cl": -0.26}, "charges_of_unlike_sites_e": {"C1": -0.02, "C2": 0.01, "C3": -0.02, "C4": -0.05, "C5": -0.04, "C6": -0.03, "C7": -0.02, "C8": -0.02, "C9": 0.02, "C10": 1.71, "C11": 1.74, "C12": 0.02, "C13": 0.03, "C14": 0.01, "C15": 0.02, "C16": 0.02, "C17": 0.5, "C18": 0.48, "H1": 0.11, "H2": 0.08, "H3": 0.05, "H4": 0.08, "H5": 0.11, "H6": 0.08, "H7": 0.09, "H8": 0.66, "H9": 0.09, "H10": 0.14, "H11": 0.56, "H12": 0.13, "H13": 0.14}, "mean_basin_volumes_Å3": {"C": 9.8, "H": 5.3, "O": 17.2, "N": 13.7, "Cl": 28.2}}, "structure": {"cell": {"a": 7.108, "b": 9.794, "c": 11.743, "alpha": 66.33, "beta": 75.32, "gamma": 81.49}, "sites": [["C", "2i", -0.0006, 0.3497, 0.0401], ["C", "2i", 0.032, 0.7868, 0.3674], ["C", "2i", 0.0541, 0.8561, 0.2348], ["C", "2i", 0.0942, 0.1374, 0.5562], ["C", "2i", 0.1152, 0.5825, 0.8799], ["C", "2i", 0.1149, 0.4258, 0.9216], ["C", "2i", 0.1319, 0.6486, 0.418], ["C", "2i", 0.1484, 0.1872, 0.4281], ["C", "2i", 0.1672, 0.7891, 0.1547], ["C", "2i", 0.2307, 0.6908, 0.7581], ["C", "2i", 0.227, 0.3276, 0.8523], ["C", "2i", 0.2457, 0.5804, 0.3393], ["C", "2i", 0.2597, 0.6507, 0.2083], ["C", "2i", 0.2784, 0.102, 0.3613], ["C", "2i", 0.3224, 0.1596, 0.2277], ["C", "2i", 0.3632, 0.9607, 0.4242], ["C", "2i", 0.4424, 0.0786, 0.1632], ["C", "2i", 0.4823, 0.8849, 0.3548], ["H", "2i", -0.0013, 0.2298, 0.0726], ["H", "2i", 0.0212, 0.0364, 0.805], ["H", "2i", 0.0949, 0.2959, 0.3687], ["H", "2i", 0.1219, 0.5939, 0.5197], ["H", "2i", 0.1509, 0.028, 0.6118], ["H", "2i", 0.1801, 0.842, 0.0526], ["H", "2i", 0.2626, 0.268, 0.1742], ["H", "2i", 0.2952, 0.5301, 0.6915], ["H", "2i", 0.3238, 0.4742, 0.3777], ["H", "2i", 0.3357, 0.9079, 0.5269], ["H", "2i", 0.3887, 0.1159, 0.8257], ["H", "2i", 0.4757, 0.1173, 0.0605], ["H", "2i", 0.4507, 0.2249, 0.6029], ["O", "2i", 0.2406, 0.8194, 0.7473], ["O", "2i", 0.2567, 0.1928, 0.9185], ["O", "2i", 0.2819, 0.3825, 0.732], ["O", "2i", 0.3148, 0.6464, 0.6654], ["N", "2i", 0.4803, 0.0556, 0.7731], ["Cl", "2i", 0.3956, 0.562, 0.1101]], "relaxed_in": "r²SCAN+rVV10", "starting_structure": "a measured one from the Crystallography Open Database"}, "ground_state": {"method": "r²SCAN+rVV10", "program": "our DFT code", "energy_above_hull_meV_per_atom": 237, "magnetic_order": "none"}, "notes_on_the_results": {"notes": ["The remaining notes are on the crystal's structure and ground state.", "Its volume ends 7% smaller than in the measured structure from which it began. The calculation leaves out thermal and zero-point expansion."]}, "run_times": {"this_property": ["Our DFT code, r²SCAN+rVV10 single point with Bader charges (74 atoms, 60 k-points): 44 s on 16 vCPUs (Intel Xeon)."]}}